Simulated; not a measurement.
{"formula": "Sr2HfO4", "space_group": "I4/mmm", "property": "point defect", "of": {"defect": "Hf vacancy"}, "method": {"name": "r²SCAN supercell at one k-point, searched from several starting structures in PBEsol, corrected for its size, and set against HSE06's band edges", "program": "VASP 6.6.1, with our DFT code for the band edges and the permittivity, and pydefect 0.10.1 for the correction"}, "notes": ["Charges from +2 to −4 were calculated, in a supercell of 63 atoms whose images lie 10.8 Å apart. There, at one mean-value k-point, away from Γ, VASP relaxed 48 defect structures with PBEsol, and then, with r²SCAN, the best at each charge that the defect held. A relaxation stops, often at its first step in the second functional, once it is predicted to gain under 4 meV more in the first or 8 meV in the second, and that gain is counted. One that runs out of steps may have up to 50 meV left. The size correction (after Kumagai and Oba) uses a static permittivity of 16 to 92 by axis.", "Only the nearest neighbours are listed, so longer bonds may be left out.", "The remaining notes are on the crystal's structure and ground state.", "The gap in r²SCAN is typically 20 to 30% too narrow, by our tests."], "caution": "Some of these results are doubtful; see the notes after them.", "structure": {"cell": {"a": 4.09, "c": 12.745}, "sites": [["Sr", "4e", 0, 0, 0.3526], ["Hf", "2a", 0, 0, 0], ["O", "4c", 0, 0.5, 0], ["O", "4e", 0, 0, 0.1643]], "relaxed_in": "r²SCAN", "starting_structure": "a calculated one from the Materials Project"}, "values": {"stable_charges": null, "transition_levels": null, "formation_energy_with_fermi_level_at_valence_band_top_eV": null, "formation_energy_with_fermi_level_in_mid_gap_eV": null}, "ground_state": {"method": "r²SCAN", "program": "our DFT code", "energy_above_hull_meV_per_atom": 25, "magnetic_order": "none"}, "notes_on_the_results": {"notes": ["The perfect crystal gains by a distortion that a defect or a carrier set off in another calculation, so it is probably unstable at 0 K, and these numbers are for the undistorted form.", "The band edges are HSE06's, by our DFT code, 5.3 eV apart. Aligned by the mean electrostatic potential, HSE06's valence-band top lies 0.69 eV below r²SCAN's, and its conduction-band bottom 0.33 eV above r²SCAN's, whose gap is 4.25 eV with the supercell's settings. These values leave out spin–orbit coupling, which hardly changes the ground state's gap. Unless it is said below, a deep level stays put while those edges move, so its depth changes by that edge's shift.", "The defect's levels aren't settled, since at a charge of +2, 0, −1 and −2 the whole cell rearranged. Started from the same rearrangement, the perfect supercell gains nothing that matters in PBEsol, so the rearrangement is the defect's own, and reaches too far for this cell.", "The study goes on without counting those runs of the defect, so none of the numbers below is settled. That leaves no calculated state at a charge of 0, though one there may be stable. It may lie far lower, so any formation energy below may be far too high, and any charge beyond those that were calculated is a guess. As the Fermi level rises through the gap, the defect's charge goes from +2 to +1, then −3, then −4. (+2/+1) lies 0.43 eV above the valence-band top and 4.84 eV below the conduction-band bottom. (+1/−3) isn't settled: at a charge of 0, a state that holds its hole may be missing. The charge of +1 may not be stable at all, since the state at a charge of 0 may lie lower. (−3/−4) lies 1.69 eV above the valence-band top and 3.58 eV below the conduction-band bottom.", "At a charge of −4, its 6 nearest O (at first 2.05 to 2.09 Å away) move about 0.15 Å outwards. At a charge of −3, with one unpaired electron and 73% of the atoms' spin on one O, its 6 nearest O (at first 2.05 to 2.09 Å away) move about 0.15 Å outwards. At a charge of +1, with one unpaired electron and 72% of the atoms' spin on two O, one O atom nearby moves 2.1 Å, into the empty site, and then has 2 O at 1.44 Å. At a charge of +2, one O atom nearby moves 1.8 Å, and then has 2 O at 1.38 to 1.41 Å.", "Formation energy, not settled: 1.26 eV with the Fermi level in mid-gap (4.17 eV at the valence-band top and −9.27 eV at the conduction-band bottom), under the conditions of growth that favour the defect most, with a chemical potential, counted from the element at 0 K, of −10.11 eV for Hf, in equilibrium with O₂ gas at 1000 K and 1 bar, solid SrO from the Materials Project and solid SrHfO₃ from the Materials Project. Under the conditions that favour it least, it costs 9.70 eV more. Where the energy is below zero, the defect would form until it had moved the Fermi level. These energies put the crystal 25 meV per atom above its competing phases of other formulas, which is within the functional's error, so it is taken as level with them, which narrows the chemical potentials' range or fixes them.", "At a charge of −3 the defect can capture an electron from the conduction-band bottom, which frees 3.58 eV. Its luminescence isn't settled, since its levels aren't, so these numbers are only for information. The atoms then move, by 7.8 amu^½ Å in mass-weighted distance, and give 0.91 eV to phonons, so the emission peaks at 2.67 eV. Of that relaxation, 0.26 eV is the correction for the cell's size, mostly for the ions' polarisation beyond it. The motion and its forces are only those within the cell. By the forces that set off that motion, the phonons' mean energy is 41 meV, and so the Huang–Rhys factor is 22. That makes the band 0.46 eV wide at half its height in the cold, and 0.56 eV at 300 K. The two states' parabolas cross 2.0 eV up, which is the classical barrier to capture without light. Any error in HSE06's gap passes into these energies.", "At a charge of +2, +1, 0, −1 and −2 at least one starting structure didn't settle, or rearranged the whole cell, and is left out. At a charge of −2 or above, the vacancy's holes can bond the anions around it in many ways. So further starting structures brought those anions together, or moved one towards the empty site. The most promising new structures, if any, were also relaxed in r²SCAN, and count where it finds them clearly lower. A still lower one isn't ruled out. Not every starting structure settled in the search for a distortion that traps a hole at a charge of −4, so a lower state at a charge of −3 may have been missed.", "These further numbers aren't settled. States at a charge of +2, 0, −1 and −2 aren't counted, since the whole cell rearranged. If they are counted, then by r²SCAN's own states, at +2, +1, 0, −1, −2, −3 and −4, (+2/0) lies 1.18 eV above the valence-band top, (0/−2) lies 1.37 eV above the valence-band top, (−2/−4) lies 1.74 eV above the valence-band top, the metastable (0/−1) lies 2.01 eV above the valence-band top and the uncounted state at a charge of −1 misses being stable by 0.64 eV. At a charge of −3 the search for a trapped hole found one that is bound by 2.20 eV, but without the hole that structure relaxes in PBEsol to 0.12 eV below the counted one at −4. The distortion that traps the hole costs 1.04 eV, so that its light would peak at 2.02 eV.", "The remaining notes are on the crystal's structure and ground state.", "Another structure of this formula, one from the Materials Project in space group P4_2/ncm, lies 13 meV per atom below the crystal."], "on_the_method": {"known_error": "This sort of defect wasn't checked systematically, but donors' levels deeper than 0.1 eV were 0.4 eV from measured ones on average, and anion vacancies' 0.6 eV; formation energies were 0.5 eV off for Schottky and Frenkel pairs, nearly all in halides, and a like calculation of neutral oxygen vacancies was 0.8 eV off."}}, "run_times": {"this_property": ["Our DFT code, r²SCAN single point (7 atoms, 100 k-points): 8 s on 4 vCPUs (AMD EPYC).", "Our DFT code, HSE06 single point with band energies (7 atoms, 75 k-points, bands at 3 k-points): 24 s on 16 vCPUs (AMD EPYC).", "Our DFT code, r²SCAN single point with band energies (7 atoms, 243 k-points, bands at 4 k-points): 8 s on 4 vCPUs (AMD EPYC).", "Our DFT code, r²SCAN DFPT Γ-point phonons, permittivity and Born charges with their ground state (7 atoms, 100 k-points, further k-points of its own for the field's response): 38 s on 4 vCPUs (AMD EPYC).", "pydefect, finite-size charge corrections, 53 runs: 2 to 5 s each on 4 vCPUs, summing to 2.1 min.", "Its runs, timed or not, include those on the perfect crystal, and any on an element, but not those behind its hull of competing phases."]}}